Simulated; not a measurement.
{"formula": "RbK2InCl6", "space_group": "R3", "property": "effective masses", "method": {"name": "r²SCAN+rVV10 without spin–orbit coupling or phonons, as the bare bands' conductivity masses, averaged over each edge's carriers at 300 K", "program": "The DFT code and BoltzTraP2 26.3.1", "known_error": "We have no test on bands as narrow as its holes', whose masses depend strongly on the functional, and whose real carriers often hop as small polarons, while in our tests the electrons' masses of 12 semiconductors were 8% off HSE06's."}, "notes": ["A carrier's mass is the harmonic mean over directions.", "The distance to the next band is the least at one k-point, among the states within 0.1 eV of the edge.", "Spin–orbit coupling on its heavy atoms can change the masses markedly.", "Coordinates of k are in the reciprocal axes of the conventional cell.", "The remaining notes are on the crystal's structure and ground state.", "The gap of a halide in r²SCAN+rVV10 is typically 25 to 35% too narrow, by our tests."], "values": {"electron_mass_mₑ": 0.83, "electron_masses_by_direction_mₑ": {"in the ab plane": 0.86, "along c": 0.77}, "electron_density_of_states_mass_mₑ": 0.77, "effective_density_of_conduction_states_at_300_K_per_cm3": 1.7e+19, "conduction_bottom_at": "Γ", "distance_to_the_next_conduction_band_eV": 2.07, "hole_mass_mₑ": 25, "hole_masses_by_direction_mₑ": {"in the ab plane": 22, "along c": 30}, "hole_density_of_states_mass_mₑ": 32, "effective_density_of_valence_states_at_300_K_per_cm3": 4.4e+21, "valence_top_at": "zone-boundary point k = (0.5, 0, 0.5)", "distance_to_the_next_valence_band_eV": 0.0}, "structure": {"cell": {"a": 7.613, "c": 18.996}, "sites": [["Rb", "3a", 0, 0, 0], ["K", "3a", 0, 0, 0.2103], ["K", "3a", 0, 0, 0.7218], ["In", "3a", 0, 0, 0.5093], ["Cl", "9b", 0.0166, 0.7435, 0.5903], ["Cl", "9b", 0.077, 0.3707, 0.1034]], "relaxed_in": "r²SCAN+rVV10", "starting_structure": "a calculated one from the Alexandria database"}, "ground_state": {"method": "r²SCAN+rVV10", "program": "dft", "energy_above_hull_meV_per_atom": 53, "magnetic_order": "none"}, "run_times": {"this_property": ["r²SCAN+rVV10 single point with band energies (10 atoms, 3×3×3 k-mesh, bands at 40 k-points): 11 s on 4 vCPUs (AMD EPYC).", "r²SCAN+rVV10 single point with band energies, 4 runs (10 atoms, 3×3×3 k-mesh): from 8 s (bands at 48 k-points) to 22 s (bands at 320 k-points) on 16 vCPUs, summing to 55 s.", "BoltzTraP2, band interpolation and Boltzmann transport (10 atoms, 10 bands, 268 irreducible k-points): 6 s on 4 vCPUs (Intel Xeon).", "Together these used 16 vCPU-minutes."]}}